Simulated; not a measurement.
{"formula": "YB6", "space_group": "Pm-3m", "property": "relaxed structure and ground state", "method": {"name": "r²SCAN", "program": "dft", "in_general": "The crystal is relaxed with density functional theory in a plane-wave PAW code, using r²SCAN, a meta-GGA functional, with spin. DFT starts from a learned potential's guess (PET-MAD or PET-OMat) where that lies near the starting structure, and from the starting structure too where the guess goes far. A few collinear magnetic orders are tried wherever a moment survives, and the relaxation keeps the starting symmetry unless such an order lowers it. All this is at 0 K, for perfectly ordered crystals, without zero-point energy, spin–orbit coupling, a Hubbard U or long-range dispersion forces."}, "structure": {"cell": {"a": 4.089}, "sites": [["Y", "1a", 0, 0, 0], ["B", "6f", 0.1989, 0.5, 0.5]], "relaxed_in": "r²SCAN", "starting_structure": "a calculated one from the Materials Project", "before_relaxation": {"space_group": "Pm-3m", "cell": {"a": 4.09}, "sites": [["Y", "1a", 0, 0, 0], ["B", "6f", 0.1989, 0.5, 0.5]]}}, "values": {"volume_Å3_per_atom": 9.77, "density_g_per_cm3": 3.73, "formation_energy_eV_per_atom": -0.463, "cohesive_energy_eV_per_atom": 6.36, "band_gap_eV": 0.0, "magnetic_order": "none"}, "notes_on_the_results": {"notes": ["Relaxed YB₆: space group Pm-3m, 7 atoms in the primitive cell, 9.77 Å³ per atom, 3.73 g/cm³", "Neighbours: Y has 24 B at 3.00 Å. B has 5 B (1 at 1.63 and 4 at 1.74 Å) and 4 Y at 3.00 Å.", "Formation energy: −0.463 eV per atom, from hcp Y (space group P6_3/mmc, ferromagnetic in r²SCAN, unlike the real metal; the moments lower it by about 40 meV per atom) and α-rhombohedral B (space group R-3m).", "Magnetism: no moments survive from a start with parallel spins.", "Band gap (r²SCAN): none, so it is a metal. The density of states at the Fermi level, averaged over about 0.1 eV, is 0.11 per eV per atom."]}, "run_times": {"this_calculation": ["r²SCAN single point, 4 runs (7 atoms): from 2 s (500 k-points, light settings) to 6 s (128 k-points, spin-polarised) on 4 vCPUs (AMD EPYC), summing to 17 s.", "r²SCAN relaxation (7 atoms, 9×9×9 k-mesh, 5 steps): 11 s on 4 vCPUs (AMD EPYC).", "r²SCAN single point with band energies (7 atoms, 686 k-points, bands at 140 k-points): 7 s on 4 vCPUs (AMD EPYC).", "Together these used 2.3 vCPU-minutes."]}}